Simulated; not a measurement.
{"material": "amorphous Si₃₆Ge₂₄Te₄₀", "family": "infrared chalcogenide glasses", "design": {"base": "Ge", "second": "Si", "second_percent": 36, "third": "Te", "third_percent": 40, "fourth": null, "fourth_percent": 0}, "nominal_atomic_percent": {"Ge": 24.0, "Si": 36.0, "Te": 40.0}, "method": "One cell of this glass, which learned potentials quenched from the melt and DFT then relaxed. One cell's values scatter about the glass's. The melts were cooled under a load, which was chosen to bring six trial glasses near their measured densities. So fast a quench leaves more disorder than a real glass has, and the composition may really crystallise or unmix. VASP then calculated the cells in r²SCAN+rVV10 at one k-point, without spin. A learned potential proposes how the ions follow a strain or a field, and directions in which it slides are pinned. That can leave one cell's modulus a fifth too high. The moduli are Voigt's averages, an upper bound. Neighbours are counted within 0.4 Å of the sum of their covalent radii but not across four-membered rings, and their means are over the atoms. The mean bond length averages each kind of bond's median. The formation energy is from the elements' crystals and molecules, with no correction. The electrons' responses are plain r²SCAN's. The spectrum is of independent electrons on a finer mesh, with the empty bands raised by HSE06's shift. Tauc's line is fitted where α is 100,000 to 400,000 per cm. The index is at 1550 nm, from that spectrum alone. The index leaves out the defects' absorption, below the Tauc gap or under 0.25 eV in r²SCAN. A nearly gapless cell's index can be a fifth from the others'.", "check_against_measurements": {"summary": "Against measurements on chalcogenide films and glasses, this method's mean error, and its root-mean-square error in a change, were: density 3% low and 4% (32 cases, and 1 with no value); Young's modulus 14% low and 20% (32 cases); index 7% high and 11% (18 cases); dielectric constant κ 4% high and 24% (8 cases, and 2 with no value); Tauc gap 22% low and 29% (27 cases). Over amorphous materials of all sorts, they were 1% high and 2% for 50 bond lengths, and 1% high and 13% for 53 coordination numbers. Between like materials the Tauc gap did no better than predicting no change. There were too few cases to judge dielectric constant κ. No formation energy or thermal conductivity was compared.", "properties": {"density": {"bar": "met", "least_change_taken_as_resolved": "10%"}, "Young's modulus": {"bar": "missed, with an error in a change of 20%, against a bar of 13% and 44% for predicting no change", "least_change_taken_as_resolved": "22%"}, "refractive index": {"bar": "missed, with an error in a change of 11%, against a bar of 3.5% and 22% for predicting no change", "least_change_taken_as_resolved": "13%"}, "mean bond length": {"bar": "missed, with an error in a change of 2.7% among films, against a bar of 2% and 22% for predicting no change", "least_change_taken_as_resolved": "4%"}, "mean coordination number": {"bar": "missed, with an error in a change of 13% (15% among films), against a bar of 10% and 69% for predicting no change", "least_change_taken_as_resolved": "17%"}}, "failed": {"Tauc gap, between like materials": "an error in a change of 29%, against a bar of 9% and 24% for predicting no change"}}, "atoms_in_the_cell": {"Ge": 24, "Si": 36, "Te": 40}, "density_g_per_cm3": 4.503, "youngs_modulus_gpa": 35.666, "mean_coordination": 3.22, "mean_bond_length_angstrom": 2.518, "formation_energy_ev_per_atom": 0.079, "static_dielectric_constant": 17.425, "refractive_index": 3.956, "tauc_gap_ev": 0.655, "bulk_modulus_gpa": 25.198, "shear_modulus_gpa": 14.107, "electronic_dielectric_constant": 12.713, "hse06_gap_between_levels_at_gamma_ev": 0.658, "failures": [], "structure_from_the_learned_potential": {"cubic_cell_side_angstrom": 14.256, "positions_angstrom": {"Ge": [[5.592, 11.622, 12.963], [0.355, 9.113, 7.286], [7.936, 12.055, 2.003], [5.218, 13.991, 9.465], [0.427, 13.95, 6.031], [10.956, 0.876, 2.088], [8.615, 4.949, 10.237], [5.405, 11.689, 10.533], [7.273, 1.965, 5.603], [6.985, 9.669, 2.177], [10.996, 0.392, 9.171], [1.332, 11.219, 1.292], [0.665, 5.574, 3.493], [5.747, 12.922, 7.169], [0.036, 8.046, 3.519], [4.74, 9.42, 13.424], [2.601, 2.159, 12.652], [12.512, 5.556, 7.44], [10.452, 0.564, 4.562], [4.913, 2.326, 8.821], [2.607, 3.879, 0.16], [12.4, 4.456, 3.429], [2.919, 8.058, 10.457], [11.72, 12.932, 1.244]], "Si": [[3.658, 4.463, 9.152], [2.516, 8.881, 12.644], [13.304, 10.614, 12.407], [0.954, 9.691, 5.044], [5.533, 5.958, 12.453], [5.916, 5.376, 5.859], [7.557, 8.424, 10.74], [1.96, 12.517, 13.576], [6.579, 8.02, 12.858], [6.829, 8.734, 4.431], [11.115, 3.618, 0.142], [6.129, 7.458, 9.107], [3.19, 10.363, 4.759], [14.146, 10.997, 8.671], [1.923, 11.396, 9.799], [4.512, 6.289, 10.363], [3.143, 5.805, 3.524], [10.267, 3.172, 10.435], [4.316, 3.757, 3.174], [1.367, 7.407, 8.716], [1.388, 10.883, 12.046], [6.857, 10.766, 7.552], [3.408, 10.918, 2.487], [4.163, 13.181, 13.985], [4.697, 8.739, 5.556], [3.715, 7.109, 1.618], [4.721, 9.233, 1.524], [13.299, 12.997, 7.8], [5.278, 3.184, 5.232], [4.535, 5.354, 0.262], [3.842, 10.065, 9.505], [1.833, 7.632, 0.283], [5.186, 9.19, 7.799], [2.526, 5.798, 7.455], [0.245, 9.028, 1.29], [3.896, 6.556, 5.651]], "Te": [[9.423, 0.899, 11.194], [12.291, 10.094, 10.163], [6.191, 3.923, 1.48], [11.95, 12.708, 12.919], [2.488, 2.306, 2.257], [0.541, 5.477, 14.219], [12.113, 8.287, 6.937], [10.959, 5.727, 1.501], [7.226, 13.665, 5.162], [13.604, 11.708, 4.761], [2.538, 13.832, 9.645], [10.455, 11.118, 2.517], [12.926, 1.468, 5.096], [9.273, 1.92, 0.338], [0.671, 0.446, 13.381], [9.328, 3.033, 4.499], [12.006, 4.033, 12.058], [13.439, 0.067, 9.957], [3.548, 1.98, 6.559], [4.557, 13.154, 2.236], [11.208, 2.809, 8.134], [9.793, 7.258, 10.819], [11.761, 7.873, 4.197], [8.156, 7.894, 0.562], [7.444, 6.311, 4.078], [4.949, 1.027, 12.865], [14.227, 13.219, 2.309], [8.051, 12.062, 13.533], [1.729, 3.447, 10.494], [8.543, 9.963, 5.878], [0.573, 4.722, 6.184], [7.019, 3.967, 12.019], [3.296, 12.36, 6.247], [12.544, 8.764, 13.961], [13.696, 6.199, 9.752], [10.776, 12.771, 7.402], [12.994, 2.538, 1.509], [7.662, 5.878, 7.815], [7.936, 10.881, 9.925], [7.471, 2.168, 8.177]]}}, "structure_relaxed_by_dft": {"cubic_cell_side_angstrom": 14.257, "positions_angstrom": {"Ge": [[5.641, 11.593, 12.948], [0.391, 9.177, 7.282], [7.866, 12.079, 1.96], [5.381, 14.041, 9.652], [0.518, 13.896, 5.972], [10.963, 0.879, 2.094], [8.604, 4.95, 10.254], [5.441, 11.63, 10.519], [7.265, 1.941, 5.611], [7.007, 9.642, 2.184], [11.007, 0.474, 8.972], [1.365, 11.193, 1.302], [0.648, 5.524, 3.504], [5.833, 12.915, 7.298], [0.083, 7.992, 3.518], [4.74, 9.403, 13.45], [2.551, 2.163, 12.622], [12.402, 5.73, 7.556], [10.516, 0.545, 4.601], [4.617, 2.308, 8.728], [2.582, 3.887, 0.129], [12.333, 4.454, 3.456], [2.921, 8.028, 10.48], [11.726, 12.925, 1.261]], "Si": [[3.557, 4.494, 9.115], [2.525, 8.846, 12.67], [13.322, 10.616, 12.432], [1.017, 9.664, 5.015], [5.532, 5.936, 12.44], [5.854, 5.32, 5.862], [7.566, 8.386, 10.73], [1.995, 12.492, 13.584], [6.573, 8.001, 12.838], [6.791, 8.683, 4.431], [11.124, 3.654, 0.141], [6.135, 7.438, 9.101], [3.237, 10.388, 4.781], [14.238, 11.059, 8.688], [1.981, 11.418, 9.86], [4.508, 6.25, 10.355], [3.127, 5.778, 3.541], [10.246, 3.167, 10.38], [4.336, 3.763, 3.148], [1.353, 7.457, 8.723], [1.403, 10.851, 12.075], [6.918, 10.74, 7.582], [3.444, 10.871, 2.487], [4.206, 13.164, 13.967], [4.682, 8.727, 5.586], [3.7, 7.07, 1.642], [4.747, 9.164, 1.551], [13.397, 13.039, 7.771], [5.258, 3.146, 5.189], [4.52, 5.337, 0.237], [3.86, 10.023, 9.552], [1.824, 7.631, 0.316], [5.202, 9.199, 7.819], [2.448, 5.837, 7.449], [0.243, 9.027, 1.305], [3.861, 6.543, 5.666]], "Te": [[9.381, 0.846, 10.996], [12.324, 10.214, 10.148], [6.181, 3.86, 1.417], [11.93, 12.682, 12.943], [2.494, 2.31, 2.236], [0.512, 5.486, 14.225], [12.093, 8.517, 6.99], [10.937, 5.769, 1.534], [7.3, 13.645, 5.248], [13.631, 11.656, 4.693], [2.616, 13.844, 9.782], [10.439, 11.215, 2.628], [13.036, 1.454, 5.013], [9.317, 1.909, 0.259], [0.69, 0.412, 13.457], [9.335, 3.003, 4.463], [12.01, 3.996, 12.029], [13.432, 0.191, 9.869], [3.35, 2.087, 6.358], [4.557, 13.139, 2.251], [11.14, 2.976, 8.023], [9.816, 7.233, 10.841], [11.816, 7.867, 4.273], [8.156, 7.877, 0.54], [7.274, 6.248, 3.987], [4.927, 1.044, 12.877], [0.028, 13.209, 2.362], [8.135, 11.941, 13.503], [1.604, 3.591, 10.541], [8.557, 9.815, 5.907], [0.432, 4.821, 6.243], [7.063, 3.953, 12.056], [3.363, 12.373, 6.3], [12.565, 8.722, 13.944], [13.709, 6.281, 9.837], [10.878, 12.7, 7.317], [13.003, 2.579, 1.523], [7.661, 5.822, 7.779], [7.985, 10.821, 9.948], [7.243, 2.321, 8.193]]}}, "run_times": ["melt and quench on a learned NEP in LAMMPS, and an anneal on PET-MAD-S 1.6, 6 runs (100 atoms): 1,152 to 1,180 s each on 4 vCPUs (AMD EPYC).", "r²SCAN+rVV10 relaxation in VASP, 6 runs (100 atoms): 266 to 779 s each on 16 vCPUs (AMD EPYC, Intel Xeon).", "r²SCAN response to a field in VASP, 3 runs (100 atoms): 1,437 to 2,373 s each on 16 vCPUs (AMD EPYC, Intel Xeon).", "r²SCAN+rVV10 force constants in VASP, 3 runs (100 atoms): 366 to 921 s each on 16 vCPUs (AMD EPYC, Intel Xeon).", "r²SCAN+rVV10 elastic constants in VASP, 6 runs (100 atoms): 495 to 1,249 s each on 16 vCPUs (AMD EPYC, Intel Xeon).", "HSE06 levels in VASP, 4 runs (100 atoms): 108 to 176 s each on 16 vCPUs (AMD EPYC, Intel Xeon).", "r²SCAN optical spectrum in VASP, 4 runs (100 atoms): 366 to 529 s each on 16 vCPUs (AMD EPYC).", "r²SCAN response to a field in VASP, with no result: 63 s on 16 vCPUs (Intel Xeon)."]}